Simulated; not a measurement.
{"material": "amorphous Al₀.₉La₀.₁O₁.₅ on monolayer MoTe₂", "family": "amorphous insulators on monolayer channels", "design": {"channel": "MoTe2", "host": "Al", "guest": "La", "share": 0.1, "nitrogen": 0}, "what": "one periodic stack of amorphous Al₀.₉La₀.₁O₁.₅ and monolayer MoTe₂, with two interfaces", "formula": "Al59La7Mo12H8O103Te24", "method": "A stack is periodic, with one perfect trigonal prismatic sheet of 12 formula units between the two faces of a film of the insulator. The film was melted and quenched alone by the learned potential PET-MAD, with every mass set to 25 u, and four hydrogens on each face, which extra anions balance (two H₂O in an oxide). Restraints kept it within 21 Å, the anions apart, and each hydrogen on an anion near its face. That potential, with D3's dispersion, laid the sheet on the film and set the stack's height. Then r²SCAN+rVV10 relaxed its atoms for up to about eight steps at Γ, and r²SCAN at one other k-point lined up the sheet and the film's middle by the potentials at their atoms. The insulator's edges are medians over 6 cells of the glass alone, which PET-MAD quenched and r²SCAN relaxed. They are from PBE0 with 1/ε∞ of exact exchange, in one snapshot of PET-MAD's zero-point and 300 K vibrations. The sheet is cut from the 2H crystal, as r²SCAN+rVV10 relaxes that. Its edges are the free sheet's in HSE06, each moved as spin–orbit coupling moves r²SCAN's. The code is our DFT code, but for the crystal, the spin–orbit shifts and the glass's ε∞, which are VASP's.", "check_against_measurements": {"summary": "This method failed its check, against 20 barriers for holes by photoemission on MoS₂ and WS₂ of one or more layers. A change of insulator was 1.31 eV off (root mean square), where 0.5 was allowed and predicting no change gives 1.28. The values were 1.0 eV off, and the worst, one each of TiO₂ and ZnO, 2.5 eV. Three changes of channel on silica were 0.95 eV off, against 0.57. Six conduction edges by internal photoemission were from 0.4 eV too low to 1.4 eV too high. These figures are from before hydrogen was tethered to the anions in the melt. The channel's gap, which the barrier for electrons subtracts, is unchecked, as are the density, the permittivity and the bonds.", "properties": {}}, "caveats": ["The barriers rest on the dipoles of the film's faces, which the potential and the assumed amount of hydrogen set, and the standard errors leave that out. The potential feels no long-range field, and nothing keeps a film unpolarised. So a stack's barriers are for the film's middle, between faces whose own can differ by 2 eV. An insulator that is grown on a sheet may meet it quite differently, and its screening of the sheet's gap isn't included.", "A stack has a gap if r²SCAN gives it over 0.3 eV at its one k-point. The others are averaged in, and the mean is unsound if they are the majority.", "By our own rule, a cell is partly crystallised if its cations' strongest Bragg peak is over half a perfect crystal's. Glassy ones have 0.15 to 0.4 of it, and some lie between.", "The hybrid's gaps of these glasses can miss those of real films by about 2 eV either way. Silica's is 9.9 eV against a measured 8.9 (Afanas'ev and Stesmans, 2000).", "The quick quench leaves defects in some films, such as molecules of water, or silicon with under four anions."], "this_stack": {"electron_barrier_ev": 2.143, "hole_barrier_ev": 3.546, "r2scan_gap_at_one_k_point_ev": 1.52}, "mean_of_all_stacks": {"electron_barrier_ev": 1.752, "hole_barrier_ev": 3.939, "percent_with_a_gap": 100.0}, "partly_crystallised": false, "strongest_bragg_peak_of_the_cations": 0.136, "closest_pair_across_without_hydrogen": {"atoms": "Te–O", "angstrom": 3.11}, "hydrogens_on_no_anion": 0, "oxygens_with_two_or_more_hydrogens": 0, "quench_ps": 13.8, "structure_from_learned_potential": {"lattice_angstrom": [[12.271, 0.0, 0.0], [-6.135, 10.627, 0.0], [0.0, 0.0, 26.798]], "sites_fractional": [["Mo", 0.1648, 0.6568, 0.0633], ["Te", 0.8298, 0.3224, 0.996], ["Te", 0.8312, 0.3252, 0.1311], ["Mo", 0.3307, 0.9894, 0.0638], ["Te", 0.9982, 0.6556, 0.9957], ["Te", 0.9975, 0.6567, 0.1299], ["Mo", 0.1634, 0.1559, 0.0631], ["Te", 0.8308, 0.824, 0.9962], ["Te", 0.8329, 0.8218, 0.1292], ["Mo", 0.3294, 0.4888, 0.0639], ["Te", 0.9962, 0.1565, 0.9965], ["Te", 0.9972, 0.1568, 0.1305], ["Mo", 0.498, 0.8243, 0.0644], ["Te", 0.1633, 0.4891, 0.9966], ["Te", 0.1633, 0.4898, 0.1306], ["Mo", 0.4964, 0.3227, 0.0627], ["Te", 0.1655, 0.9901, 0.9957], ["Te", 0.1632, 0.9892, 0.1299], ["Mo", 0.6646, 0.6562, 0.0633], ["Te", 0.3293, 0.3226, 0.996], ["Te", 0.3301, 0.3222, 0.1301], ["Mo", 0.8307, 0.9902, 0.0641], ["Te", 0.4961, 0.6548, 0.998], ["Te", 0.4981, 0.6564, 0.1308], ["Mo", 0.6649, 0.1585, 0.0644], ["Te", 0.332, 0.8238, 0.9963], ["Te", 0.3308, 0.8232, 0.1309], ["Mo", 0.8309, 0.4898, 0.0629], ["Te", 0.4974, 0.1549, 0.9968], ["Te", 0.4969, 0.1573, 0.1306], ["Mo", 0.9988, 0.8231, 0.0622], ["Te", 0.6646, 0.49, 0.996], ["Te", 0.6624, 0.4881, 0.1294], ["Mo", 0.9963, 0.3235, 0.0636], ["Te", 0.6653, 0.9927, 0.9982], ["Te", 0.6647, 0.9912, 0.1312], ["Al", 0.2864, 0.0635, 0.6035], ["O", 0.1898, 0.8055, 0.3971], ["Al", 0.9394, 0.8892, 0.7139], ["O", 0.7948, 0.1398, 0.7737], ["O", 0.5843, 0.8332, 0.4562], ["O", 0.5814, 0.9328, 0.2886], ["O", 0.38, 0.0026, 0.7493], ["O", 0.0524, 0.606, 0.3305], ["La", 0.0213, 0.2049, 0.6125], ["O", 0.7547, 0.8922, 0.2293], ["O", 0.6728, 0.7608, 0.5299], ["O", 0.4088, 0.8265, 0.6578], ["O", 0.861, 0.3775, 0.7384], ["O", 0.9666, 0.1744, 0.5221], ["Al", 0.7127, 0.9788, 0.7728], ["Al", 0.0466, 0.9147, 0.5623], ["O", 0.3999, 0.5711, 0.4566], ["Al", 0.1464, 0.6383, 0.7406], ["O", 0.1279, 0.6454, 0.5148], ["O", 0.7192, 0.7466, 0.8693], ["O", 0.5395, 0.2428, 0.701], ["O", 0.7622, 0.6535, 0.3255], ["O", 0.0244, 0.0425, 0.6951], ["Al", 0.3392, 0.0197, 0.8117], ["Al", 0.0462, 0.7822, 0.8085], ["Al", 0.7199, 0.5157, 0.2945], ["Al", 0.54, 0.9561, 0.4455], ["O", 0.95, 0.3496, 0.3666], ["Al", 0.6703, 0.0761, 0.5643], ["O", 0.1536, 0.59, 0.4197], ["O", 0.3897, 0.6533, 0.5451], ["O", 0.4969, 0.6661, 0.8099], ["Al", 0.6893, 0.8802, 0.2863], ["Al", 0.5216, 0.3237, 0.6469], ["O", 0.1889, 0.3948, 0.3895], ["Al", 0.3765, 0.1255, 0.704], ["Al", 0.9348, 0.4537, 0.3163], ["O", 0.3405, 0.8286, 0.5716], ["Al", 0.3502, 0.536, 0.3958], ["Al", 0.4137, 0.7289, 0.6064], ["O", 0.9042, 0.694, 0.8428], ["Al", 0.586, 0.2033, 0.45], ["Al", 0.3545, 0.4941, 0.5626], ["Al", 0.7182, 0.352, 0.5511], ["O", 0.3692, 0.8074, 0.4665], ["La", 0.2932, 0.4748, 0.7089], ["Al", 0.0844, 0.7657, 0.6494], ["O", 0.7018, 0.6101, 0.7811], ["O", 0.2954, 0.373, 0.2963], ["Al", 0.8125, 0.7536, 0.8123], ["La", 0.5247, 0.4299, 0.4626], ["O", 0.1114, 0.5036, 0.7062], ["O", 0.6289, 0.3154, 0.4962], ["O", 0.2373, 0.3408, 0.5482], ["O", 0.9125, 0.1044, 0.4137], ["Al", 0.3376, 0.2767, 0.7934], ["O", 0.6864, 0.1414, 0.4318], ["O", 0.12, 0.1139, 0.4697], ["O", 0.7062, 0.2779, 0.8272], ["Al", 0.1694, 0.7799, 0.5548], ["O", 0.4578, 0.4873, 0.3773], ["O", 0.1521, 0.8914, 0.6026], ["O", 0.7794, 0.4275, 0.3282], ["O", 0.4964, 0.5, 0.5467], ["O", 0.0388, 0.9643, 0.3805], ["O", 0.9472, 0.3256, 0.4558], ["Al", 0.4215, 0.3704, 0.3342], ["Al", 0.5521, 0.2127, 0.851], ["O", 0.7717, 0.0219, 0.5804], ["Al", 0.8211, 0.2236, 0.8303], ["Al", 0.8866, 0.625, 0.5038], ["O", 0.5295, 0.9317, 0.3784], ["La", 0.6992, 0.1812, 0.6972], ["O", 0.3151, 0.7291, 0.7512], ["O", 0.8524, 0.9357, 0.4896], ["O", 0.9466, 0.3549, 0.2722], ["O", 0.0824, 0.2867, 0.7477], ["Al", 0.3924, 0.9542, 0.5144], ["Al", 0.0271, 0.536, 0.5609], ["O", 0.4644, 0.0404, 0.8561], ["O", 0.3204, 0.7934, 0.31], ["O", 0.0282, 0.3972, 0.5647], ["Al", 0.9686, 0.0871, 0.4724], ["O", 0.5599, 0.9912, 0.5162], ["O", 0.4485, 0.0504, 0.4539], ["Al", 0.1842, 0.2805, 0.3465], ["O", 0.5742, 0.7644, 0.6242], ["O", 0.3708, 0.561, 0.6259], ["O", 0.9894, 0.7665, 0.5361], ["Al", 0.336, 0.8625, 0.71], ["O", 0.7272, 0.5816, 0.5056], ["O", 0.9545, 0.8362, 0.7713], ["O", 0.5839, 0.9164, 0.8129], ["Al", 0.7906, 0.9102, 0.5525], ["Al", 0.9837, 0.3498, 0.7187], ["O", 0.4128, 0.1926, 0.8173], ["O", 0.0806, 0.6581, 0.6054], ["Al", 0.4826, 0.9068, 0.8603], ["O", 0.272, 0.1739, 0.7385], ["Al", 0.6337, 0.8219, 0.6847], ["Al", 0.551, 0.5845, 0.7685], ["O", 0.2312, 0.5112, 0.7981], ["Al", 0.701, 0.7378, 0.3544], ["O", 0.7852, 0.1324, 0.3415], ["Al", 0.4667, 0.801, 0.3341], ["O", 0.8728, 0.4936, 0.5402], ["La", 0.2545, 0.0609, 0.4235], ["La", 0.9677, 0.7394, 0.3761], ["Al", 0.1943, 0.7365, 0.4579], ["La", 0.8223, 0.4927, 0.7952], ["O", 0.5638, 0.2917, 0.402], ["Al", 0.6514, 0.616, 0.5514], ["O", 0.3599, 0.1958, 0.6411], ["O", 0.6971, 0.6413, 0.614], ["Al", 0.0696, 0.4288, 0.4145], ["Al", 0.5393, 0.5984, 0.6454], ["O", 0.0286, 0.1759, 0.3257], ["Al", 0.4285, 0.9606, 0.6165], ["O", 0.1878, 0.9099, 0.824], ["Al", 0.1385, 0.1861, 0.7169], ["O", 0.3384, 0.9906, 0.6612], ["Al", 0.84, 0.2026, 0.4079], ["O", 0.4985, 0.4481, 0.6606], ["O", 0.3959, 0.0511, 0.5657], ["O", 0.9825, 0.3286, 0.8344], ["O", 0.6523, 0.9549, 0.7123], ["Al", 0.1256, 0.3487, 0.812], ["O", 0.5704, 0.1562, 0.3187], ["O", 0.223, 0.8818, 0.4985], ["O", 0.9091, 0.2491, 0.6674], ["O", 0.9554, 0.7806, 0.6679], ["Al", 0.2278, 0.2103, 0.5179], ["O", 0.5695, 0.8475, 0.898], ["O", 0.1677, 0.7676, 0.7007], ["Al", 0.8292, 0.7738, 0.6347], ["O", 0.5908, 0.0636, 0.6196], ["O", 0.7875, 0.5338, 0.2373], ["O", 0.3439, 0.6557, 0.3619], ["O", 0.7585, 0.1206, 0.8815], ["O", 0.1674, 0.08, 0.5635], ["O", 0.2138, 0.2752, 0.8249], ["O", 0.7552, 0.8668, 0.795], ["O", 0.5714, 0.3202, 0.8973], ["O", 0.7713, 0.2368, 0.5454], ["Al", 0.4354, 0.7129, 0.4844], ["Al", 0.2063, 0.6881, 0.36], ["Al", 0.622, 0.8017, 0.8402], ["Al", 0.6178, 0.0527, 0.3334], ["Al", 0.928, 0.2412, 0.3132], ["O", 0.4284, 0.4294, 0.7677], ["Al", 0.9252, 0.2905, 0.5207], ["Al", 0.3468, 0.6677, 0.8084], ["O", 0.732, 0.7329, 0.4164], ["O", 0.9045, 0.8959, 0.5887], ["O", 0.7874, 0.8358, 0.6852], ["O", 0.1857, 0.2894, 0.665], ["O", 0.0416, 0.6445, 0.7826], ["Al", 0.9435, 0.0249, 0.3626], ["O", 0.3567, 0.2365, 0.4805], ["O", 0.6414, 0.3477, 0.6051], ["O", 0.9446, 0.6436, 0.4439], ["O", 0.8056, 0.9053, 0.3337], ["Al", 0.7104, 0.8081, 0.4656], ["O", 0.3462, 0.7653, 0.8544], ["O", 0.2926, 0.2305, 0.3607], ["O", 0.5775, 0.7409, 0.3216], ["Al", 0.6188, 0.3004, 0.3416], ["O", 0.545, 0.6596, 0.7094], ["O", 0.5599, 0.3893, 0.3072], ["H", 0.3222, 0.8627, 0.2928], ["H", 0.8289, 0.8853, 0.2265], ["H", 0.8149, 0.6094, 0.2183], ["H", 0.301, 0.443, 0.2779], ["H", 0.4973, 0.3232, 0.9063], ["H", 0.52, 0.7815, 0.9215], ["H", 0.8124, 0.0961, 0.8979], ["H", 0.703, 0.6866, 0.8952]]}, "structure_after_r2scan": {"lattice_angstrom": [[12.271, 0.0, 0.0], [-6.135, 10.627, 0.0], [0.0, 0.0, 26.798]], "sites_fractional": [["Mo", 0.2151, 0.6735, 0.0717], ["Te", 0.8817, 0.3419, 0.0035], ["Te", 0.8809, 0.3423, 0.1384], ["Mo", 0.3817, 0.0096, 0.072], ["Te", 0.0494, 0.6739, 0.0037], ["Te", 0.0478, 0.6742, 0.138], ["Mo", 0.2132, 0.1729, 0.0713], ["Te", 0.882, 0.842, 0.0043], ["Te", 0.8843, 0.8404, 0.1366], ["Mo", 0.3793, 0.5071, 0.0716], ["Te", 0.0467, 0.1745, 0.0045], ["Te", 0.0474, 0.175, 0.1388], ["Mo", 0.5498, 0.8431, 0.072], ["Te", 0.2143, 0.5078, 0.0039], ["Te", 0.2143, 0.5074, 0.1393], ["Mo", 0.5481, 0.3408, 0.0709], ["Te", 0.2165, 0.0089, 0.0035], ["Te", 0.2142, 0.0076, 0.1387], ["Mo", 0.7141, 0.6736, 0.071], ["Te", 0.3801, 0.3405, 0.0045], ["Te", 0.3808, 0.3403, 0.1381], ["Mo", 0.8806, 0.0085, 0.0719], ["Te", 0.5468, 0.674, 0.0052], ["Te", 0.5474, 0.6738, 0.1384], ["Mo", 0.7148, 0.1762, 0.071], ["Te", 0.3817, 0.8424, 0.0053], ["Te", 0.3821, 0.8421, 0.1388], ["Mo", 0.8808, 0.5082, 0.0708], ["Te", 0.5478, 0.1737, 0.004], ["Te", 0.549, 0.176, 0.1389], ["Mo", 0.0512, 0.8418, 0.0705], ["Te", 0.7142, 0.5075, 0.0034], ["Te", 0.7136, 0.5076, 0.1378], ["Mo", 0.0485, 0.3425, 0.0715], ["Te", 0.7153, 0.009, 0.0046], ["Te", 0.7153, 0.0119, 0.1388], ["Al", 0.2768, 0.0595, 0.6017], ["O", 0.1777, 0.8059, 0.394], ["Al", 0.928, 0.8866, 0.7126], ["O", 0.7858, 0.1378, 0.7724], ["O", 0.562, 0.8193, 0.4547], ["O", 0.5684, 0.9253, 0.2864], ["O", 0.3743, 0.0028, 0.7473], ["O", 0.0374, 0.6033, 0.3294], ["La", 0.0092, 0.1992, 0.6108], ["O", 0.7319, 0.8589, 0.228], ["O", 0.667, 0.7564, 0.528], ["O", 0.4017, 0.825, 0.6565], ["O", 0.8515, 0.3755, 0.7367], ["O", 0.9577, 0.1717, 0.5192], ["Al", 0.7037, 0.9765, 0.7725], ["Al", 0.0371, 0.9102, 0.5612], ["O", 0.3789, 0.5603, 0.4544], ["Al", 0.1393, 0.6373, 0.7393], ["O", 0.1187, 0.6387, 0.5163], ["O", 0.7145, 0.748, 0.8692], ["O", 0.5323, 0.2409, 0.6972], ["O", 0.7489, 0.6476, 0.3238], ["O", 0.015, 0.0401, 0.694], ["Al", 0.3335, 0.0194, 0.81], ["Al", 0.0388, 0.7818, 0.807], ["Al", 0.713, 0.5059, 0.2986], ["Al", 0.5141, 0.939, 0.4431], ["O", 0.9361, 0.3455, 0.3632], ["Al", 0.6573, 0.0725, 0.5602], ["O", 0.1369, 0.5864, 0.4178], ["O", 0.3775, 0.6474, 0.5435], ["O", 0.4906, 0.6657, 0.8095], ["Al", 0.6733, 0.8692, 0.2841], ["Al", 0.5128, 0.3216, 0.6434], ["O", 0.1751, 0.3916, 0.3851], ["Al", 0.369, 0.1249, 0.7016], ["Al", 0.9139, 0.4585, 0.307], ["O", 0.3348, 0.8237, 0.5708], ["Al", 0.3358, 0.5301, 0.3927], ["Al", 0.406, 0.7256, 0.6049], ["O", 0.8983, 0.6948, 0.8421], ["Al", 0.5683, 0.1943, 0.4471], ["Al", 0.3451, 0.4898, 0.5609], ["Al", 0.7065, 0.3486, 0.5465], ["O", 0.3496, 0.8018, 0.4648], ["La", 0.2852, 0.4715, 0.7071], ["Al", 0.0727, 0.7617, 0.6486], ["O", 0.694, 0.6091, 0.7809], ["O", 0.2847, 0.3716, 0.2927], ["Al", 0.8054, 0.7531, 0.8119], ["La", 0.5099, 0.4249, 0.46], ["O", 0.1028, 0.502, 0.705], ["O", 0.6161, 0.3111, 0.4918], ["O", 0.2271, 0.3364, 0.5467], ["O", 0.901, 0.1036, 0.4103], ["Al", 0.3311, 0.2755, 0.7919], ["O", 0.6733, 0.1427, 0.4264], ["O", 0.106, 0.1063, 0.4681], ["O", 0.6986, 0.2775, 0.8265], ["Al", 0.1682, 0.773, 0.5563], ["O", 0.4452, 0.4828, 0.3744], ["O", 0.1429, 0.8852, 0.6011], ["O", 0.7595, 0.4132, 0.3363], ["O", 0.4879, 0.4976, 0.5442], ["O", 0.0272, 0.9643, 0.376], ["O", 0.935, 0.3237, 0.4531], ["Al", 0.4093, 0.3666, 0.3308], ["Al", 0.5444, 0.2112, 0.8511], ["O", 0.7592, 0.019, 0.5764], ["Al", 0.8142, 0.2235, 0.8288], ["Al", 0.8783, 0.6248, 0.5028], ["O", 0.5155, 0.9241, 0.3763], ["La", 0.6908, 0.1776, 0.696], ["O", 0.3079, 0.7284, 0.7497], ["O", 0.8351, 0.9339, 0.4851], ["O", 0.9296, 0.3522, 0.268], ["O", 0.0748, 0.2856, 0.746], ["Al", 0.3759, 0.9472, 0.5113], ["Al", 0.014, 0.5292, 0.5608], ["O", 0.4565, 0.0389, 0.8552], ["O", 0.306, 0.7884, 0.3077], ["O", 0.0128, 0.3892, 0.5641], ["Al", 0.956, 0.0841, 0.4688], ["O", 0.5459, 0.9872, 0.5122], ["O", 0.4305, 0.0417, 0.4512], ["Al", 0.1701, 0.2779, 0.3415], ["O", 0.5657, 0.7615, 0.623], ["O", 0.3626, 0.5582, 0.6243], ["O", 0.9627, 0.7598, 0.5382], ["Al", 0.3288, 0.8616, 0.7084], ["O", 0.7168, 0.5747, 0.5008], ["O", 0.9454, 0.8339, 0.7697], ["O", 0.5767, 0.9152, 0.8134], ["Al", 0.7816, 0.9087, 0.549], ["Al", 0.9753, 0.3483, 0.7179], ["O", 0.4071, 0.1922, 0.8156], ["O", 0.0687, 0.6526, 0.6053], ["Al", 0.4737, 0.9045, 0.8605], ["O", 0.265, 0.1736, 0.7364], ["Al", 0.623, 0.8191, 0.6838], ["Al", 0.5436, 0.5837, 0.7679], ["O", 0.2252, 0.5108, 0.7959], ["Al", 0.6865, 0.7312, 0.3529], ["O", 0.772, 0.1276, 0.3378], ["Al", 0.4515, 0.7947, 0.3313], ["O", 0.8624, 0.4895, 0.5367], ["La", 0.2445, 0.0625, 0.4192], ["La", 0.9593, 0.7417, 0.3738], ["Al", 0.1553, 0.7252, 0.4562], ["La", 0.8157, 0.4923, 0.7952], ["O", 0.5299, 0.2741, 0.3997], ["Al", 0.6448, 0.6106, 0.5486], ["O", 0.3508, 0.193, 0.6386], ["O", 0.6897, 0.6398, 0.6115], ["Al", 0.0545, 0.4253, 0.4101], ["Al", 0.5324, 0.5966, 0.6436], ["O", 0.0139, 0.1735, 0.3214], ["Al", 0.421, 0.9586, 0.6146], ["O", 0.181, 0.9102, 0.8209], ["Al", 0.1291, 0.1839, 0.7155], ["O", 0.3303, 0.9887, 0.6593], ["Al", 0.8274, 0.2025, 0.4039], ["O", 0.49, 0.4457, 0.6581], ["O", 0.3835, 0.0444, 0.5633], ["O", 0.9754, 0.331, 0.831], ["O", 0.6408, 0.9512, 0.7122], ["Al", 0.1188, 0.3486, 0.8103], ["O", 0.5527, 0.1456, 0.3164], ["O", 0.204, 0.8721, 0.4999], ["O", 0.9005, 0.246, 0.6667], ["O", 0.9449, 0.7794, 0.666], ["Al", 0.2136, 0.2043, 0.5163], ["O", 0.5621, 0.8481, 0.8988], ["O", 0.16, 0.7658, 0.699], ["Al", 0.8206, 0.7752, 0.6319], ["O", 0.5825, 0.063, 0.6167], ["O", 0.8361, 0.5239, 0.2588], ["O", 0.3293, 0.6516, 0.3603], ["O", 0.7559, 0.1207, 0.8798], ["O", 0.1575, 0.0753, 0.5622], ["O", 0.2066, 0.2743, 0.8227], ["O", 0.7472, 0.8653, 0.7942], ["O", 0.5632, 0.3161, 0.8982], ["O", 0.7587, 0.2328, 0.5412], ["Al", 0.41, 0.7017, 0.4817], ["Al", 0.1921, 0.685, 0.3585], ["Al", 0.6153, 0.8015, 0.841], ["Al", 0.6048, 0.0457, 0.3313], ["Al", 0.9136, 0.2419, 0.31], ["O", 0.4222, 0.4282, 0.7662], ["Al", 0.9143, 0.2865, 0.5178], ["Al", 0.3401, 0.6673, 0.8072], ["O", 0.718, 0.725, 0.4148], ["O", 0.8974, 0.9019, 0.5873], ["O", 0.7774, 0.8347, 0.683], ["O", 0.1749, 0.286, 0.6633], ["O", 0.0345, 0.6441, 0.7812], ["Al", 0.9296, 0.0238, 0.3587], ["O", 0.3423, 0.232, 0.4786], ["O", 0.63, 0.3481, 0.6], ["O", 0.9689, 0.6683, 0.4477], ["O", 0.7911, 0.8989, 0.3318], ["Al", 0.6932, 0.8011, 0.4633], ["O", 0.3377, 0.7635, 0.8531], ["O", 0.2777, 0.2271, 0.3566], ["O", 0.5618, 0.7332, 0.3208], ["Al", 0.5988, 0.2872, 0.3416], ["O", 0.5366, 0.6567, 0.7082], ["O", 0.5492, 0.3834, 0.3048], ["H", 0.3063, 0.8559, 0.2895], ["H", 0.8059, 0.8508, 0.227], ["H", 0.8792, 0.5759, 0.2304], ["H", 0.2894, 0.4376, 0.2719], ["H", 0.489, 0.3165, 0.9094], ["H", 0.5189, 0.7868, 0.9247], ["H", 0.8141, 0.1075, 0.8991], ["H", 0.7017, 0.6915, 0.8961]]}, "definitions": "The barrier for holes is the channel's valence edge less the insulator's, and that for electrons is the insulator's conduction edge less the channel's. By our own rule, the glass's valence edge passes over one filled level for every 20 anions, which in oxides usually puts it 0.2 to 0.7 eV under the highest, and with nitrogen can put it further. Its conduction edge passes over up to as many empty levels that are spread over fewer than ten atoms.", "run_times": ["r²SCAN and HSE06 on the channel in our DFT code, 2 runs (3 to 12 atoms): 17 to 235 s each on 16 vCPUs (AMD EPYC, Intel Xeon).", "melt, quench and vibrations of the glass with PET-MAD, 6 runs (120 atoms): 2,777 to 2,895 s each on 4 vCPUs (AMD EPYC).", "r²SCAN relaxation of the glass in our DFT code, 6 runs (120 atoms): 106 to 367 s each on 16 vCPUs (AMD EPYC, Intel Xeon).", "levels of the glass in our DFT code, once with HSE06 and twice with dielectric-dependent PBE0, 6 runs (120 atoms): 172 to 497 s each on 16 vCPUs (AMD EPYC, Intel Xeon).", "melt and quench of the film with PET-MAD, 16 runs (177 atoms): 2,687 to 3,466 s each on 4 vCPUs (AMD EPYC).", "relaxation of the sheet on the film with PET-MAD and D3, 16 runs (213 atoms): 375 to 1,069 s each on 4 vCPUs (AMD EPYC, Intel Xeon).", "r²SCAN+rVV10 relaxation of the stack in our DFT code, 16 runs (213 atoms): 80 to 313 s each on 16 vCPUs (AMD EPYC, Intel Xeon)."]}